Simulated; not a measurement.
{"formula": "Li3MnZr2Se6", "space_group": "C2/m", "property": "Bader charges", "method": {"name": "r²SCAN, with Bader's analysis of the density", "program": "our DFT code", "known_error": "In our tests on over 100 crystals, our DFT code's and VASP's mean charges of an element differed by 0.01 e in the median, and by about 0.3 e at most, in perchlorates, where our DFT code's match a calculation with all the electrons."}, "notes": ["A Bader charge is not an oxidation state: in a salt it's usually smaller, and in an alloy it also counts how the atoms share the space.", "Our own script averages the atoms' charges, and gives any maximum of the density on a bond between two like atoms of a non-metal or metalloid to those atoms.", "Electrons between the atoms, as in an electride, count as an atom's unless the density has a maximum there.", "The remaining notes are on the crystal's structure and ground state.", "Without a U, r²SCAN can turn an insulating sulfide or selenide with moments into a metal, as r²SCAN did GaV₄S₈ in our tests, though most such metals had no gap in HSE06 either.", "r²SCAN can give a metal moments that are too large, or that the real one lacks, and can choose the wrong order."], "values": {"mean_charges_e": {"Li": 0.9, "Mn": 1.17, "Zr": 1.97, "Se": -1.3}, "mean_basin_volumes_Å3": {"Li": 3.9, "Mn": 12.4, "Zr": 13.8, "Se": 32.3}}, "structure": {"cell": {"a": 6.628, "b": 11.468, "c": 6.826, "beta": 108.89}, "sites": [["Li", "2a", 0, 0, 0], ["Li", "4g", 0, 0.3312, 0], ["Mn", "2d", 0, 0.5, 0.5], ["Zr", "4h", 0, 0.1656, 0.5], ["Se", "4i", 0.2486, 0, 0.7464], ["Se", "8j", 0.2483, 0.3331, 0.7442]], "relaxed_in": "r²SCAN", "starting_structure": "a calculated one from the Alexandria database"}, "ground_state": {"method": "r²SCAN", "program": "our DFT code", "energy_above_hull_meV_per_atom": 25, "magnetic_order": "antiferromagnetic"}, "notes_on_the_results": {"notes": ["The remaining notes are on the crystal's structure and ground state.", "The ground state's Fermi level lies about 0.5 eV above a gap of about 0.7 eV, with 2 electrons between them for every 24 atoms."]}, "run_times": {"this_property": ["Our DFT code, r²SCAN single point with Bader charges (24 atoms, 225 k-points, spin-polarised): 2.4 min on 16 vCPUs (Intel Xeon)."]}}